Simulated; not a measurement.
{"formula": "Ca(SCN)2·2H2O", "space_group": "Pnma", "property": "band gap under pressure", "method": {"name": "r²SCAN+rVV10, from cells of slightly less and more volume with the shape and atoms relaxed, at 0 K", "program": "dft", "known_error": "In our tests of r²SCAN on nine mostly stiff crystals without moments, the gap's dE/d ln V was on average 1.0 eV from the measured one and its dE/dP 7 meV per GPa, though a soft crystal's error per GPa can be many times that."}, "notes": ["The remaining notes are on the crystal's structure and ground state.", "The gap in r²SCAN+rVV10 is typically 20 to 30% too narrow, by our tests."], "caution": "Some of these results are doubtful; see the notes after them.", "values": {"gap_slope_with_pressure_meV_per_GPa": -81.9, "gap_slope_with_log_volume_eV": 2.21, "least_direct_gap_slope_with_log_volume_eV": 2.21, "hydrostatic_bulk_modulus_GPa": 27.0}, "structure": {"cell": {"a": 12.594, "b": 7.725, "c": 7.245}, "sites": [["Ca", "4c", 0.0456, 0.25, 0.0387], ["C", "4c", 0.1135, 0.25, 0.5727], ["C", "4c", 0.3679, 0.25, 0.0826], ["O", "8d", 0.103, 0.5523, 0.0662], ["N", "4c", 0.0644, 0.25, 0.7101], ["N", "4c", 0.4268, 0.25, 0.2074], ["H", "8d", 0.124, 0.5836, 0.1921], ["H", "8d", 0.1664, 0.5793, -0.0069], ["S", "4c", 0.1872, 0.25, 0.3868], ["S", "4c", 0.2823, 0.25, 0.9128]], "relaxed_in": "r²SCAN+rVV10", "starting_structure": "a measured one from the Crystallography Open Database"}, "ground_state": {"method": "r²SCAN+rVV10", "program": "dft", "energy_above_hull_meV_per_atom": 145, "band_gap_eV": 4.32, "magnetic_order": "none"}, "notes_on_the_results": {"notes": ["With 2% less and more volume (steps of 0.02 in ln V), and the shape and atoms relaxed, the pressure changes by +0.57 and −0.51 GPa, which is a bulk modulus of 27.0 GPa. Each 1% of volume changes a by 0.36%, b by 0.47% and c by 0.17%.", "The r²SCAN+rVV10 gap changes by −46 meV when squeezed and by +43 meV when stretched, so dE/d ln V is 2.21 eV and dE/dP is −81.9 meV per GPa.", "The gap stays direct, so the least direct gap has nearly the same slope.", "Its elastic constants didn't settle whether the structure is mechanically stable, and these results are for it with its symmetry kept."]}, "run_times": {"this_property": ["r²SCAN+rVV10 relaxation in a fixed cell, 6 runs (52 atoms, 75 k-points): from 28 s (3 steps) to 54 s (7 steps) on 16 vCPUs (AMD EPYC), summing to 4.0 min.", "r²SCAN+rVV10 single point with band energies, 3 runs (52 atoms, 18 k-points, bands at 33 k-points): 17 to 24 s each on 16 vCPUs (AMD EPYC), summing to 60 s.", "Together these used 81 vCPU-minutes."]}}